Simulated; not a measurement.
{"material": "amorphous Ti₃₆Ge₃₁Hf₂₆La₇ oxide", "nominal_atomic_percent": {"Ge": 10.46, "Hf": 8.77, "La": 2.36, "O": 66.27, "Ti": 12.14}, "how_its_cells_were_made": "The learned potential PET-MAD-S 1.6 cooled 6 melts of about 100 atoms (starting temperature 3700 to 4200 K) at 81 to 93 K/ps, with its pressure corrected to DFT's, to 45% of their starting temperature, and then to 300 K in a few ps. VASP, in r²SCAN+rVV10 without spin, then relaxed each glass's atoms and volume at 0 K. Springs kept the hot anions from pairing. So fast a quench leaves more disorder than a real glass has, and the composition may really crystallise or unmix.", "cell": "Number 3 of 6. One cell's values scatter about the glass's.", "atoms_in_the_cell": {"Ge": 10, "Hf": 9, "La": 2, "O": 65, "Ti": 12}, "structure": {"method": "A learned potential's quench, last relaxed in r²SCAN+rVV10 by our DFT code.", "cubic_cell_side_angstrom": 10.816, "positions_angstrom": {"Ge": [[9.99, 5.97, 4.89], [6.42, 4.63, 5.93], [2.0, 1.88, 3.53], [3.56, 4.43, 3.1], [8.58, 3.73, 8.17], [3.52, 4.24, 7.68], [7.71, 4.66, 2.92], [5.71, 10.14, 2.02], [9.17, 7.71, 0.79], [9.99, 0.67, 3.31]], "Hf": [[0.09, 8.51, 3.76], [2.39, 4.98, 10.63], [0.86, 8.0, 9.72], [5.61, 7.36, 4.01], [5.91, 9.7, 9.61], [0.51, 2.41, 9.69], [2.62, 6.97, 5.17], [8.05, 1.29, 10.66], [2.85, 0.56, 0.46]], "La": [[4.64, 10.4, 5.33], [7.77, 7.99, 6.73]], "O": [[7.56, 2.94, 2.43], [1.39, 8.65, 5.56], [10.23, 5.56, 6.56], [10.33, 3.38, 8.06], [6.54, 3.82, 4.4], [10.51, 10.36, 4.75], [7.54, 7.71, 0.18], [7.74, 10.55, 9.21], [0.21, 0.44, 7.26], [0.77, 6.39, 4.29], [2.19, 7.02, 0.2], [9.06, 4.8, 4.06], [6.62, 6.31, 5.5], [6.43, 2.41, 10.74], [8.63, 5.13, 1.42], [2.57, 4.95, 1.79], [4.37, 7.15, 2.08], [5.76, 0.58, 3.26], [2.64, 8.45, 8.84], [6.37, 8.87, 5.21], [4.36, 0.18, 9.93], [2.28, 0.59, 4.7], [3.73, 7.19, 6.79], [6.64, 6.05, 2.7], [6.62, 10.59, 0.61], [4.02, 5.73, 4.24], [9.55, 7.8, 2.45], [10.23, 6.61, 10.71], [2.13, 1.15, 9.32], [0.57, 4.16, 10.79], [6.36, 8.61, 2.5], [1.93, 3.75, 8.72], [4.92, 8.14, 10.61], [3.99, 9.93, 1.63], [6.43, 1.51, 5.73], [7.87, 2.12, 8.44], [5.17, 4.61, 7.1], [9.2, 0.68, 1.5], [0.95, 1.41, 0.64], [7.94, 4.16, 6.63], [3.91, 8.36, 4.46], [1.86, 8.15, 2.8], [10.28, 8.75, 8.22], [4.94, 3.62, 2.38], [9.33, 2.89, 10.53], [3.84, 2.48, 7.52], [0.26, 2.06, 3.41], [2.89, 10.58, 7.0], [5.51, 0.04, 7.74], [2.3, 5.0, 6.53], [8.36, 10.43, 6.79], [3.65, 3.3, 10.7], [3.7, 5.54, 8.99], [8.48, 1.06, 4.1], [9.4, 7.63, 5.03], [5.81, 8.21, 8.23], [0.97, 6.21, 8.77], [10.04, 9.05, 10.79], [5.66, 5.38, 0.19], [1.7, 9.69, 0.3], [3.01, 1.51, 2.19], [10.07, 0.64, 9.74], [8.44, 5.05, 9.27], [2.68, 3.35, 4.19], [0.17, 10.19, 2.46]], "Ti": [[5.27, 3.62, 0.58], [10.75, 10.66, 0.66], [3.59, 0.86, 8.26], [3.01, 8.17, 1.46], [9.69, 10.42, 8.18], [4.05, 7.4, 8.5], [0.74, 4.92, 7.6], [6.95, 1.93, 3.86], [1.22, 10.46, 5.95], [5.93, 7.0, 0.92], [9.53, 4.76, 10.8], [7.1, 0.85, 7.27]]}}, "density": {"method": "The volume that VASP's r²SCAN+rVV10 gave after the learned potential's quench.", "known_error": "It was 4% from the measured density (root mean square) in 45 oxide glasses and dense films.", "g_per_cm3": 5.54}, "thermal_conductivity": {"method": "Calculated by the harmonic theory of Allen and Feldman, in r²SCAN+rVV10 without spin, by our plane-wave PAW DFT code. That relaxed the cell's atoms again at its volume, to 0.003 eV/Å, and found its force constants by perturbation theory, at 500 eV and Γ. They were interpolated to 4×4×4 wavevectors, with the long-ranged forces of the Born charges. A mode's diffusivity sums its couplings to the others by the heat flux, and we gave that sum's delta function a Gaussian's standard deviation of 1.2 meV, which is four spacings of the lower half of the modes. The modes have Bose–Einstein statistics, and the structure is frozen at every temperature. Anharmonicity, the long free paths of sound waves, any electrons' heat and a film's interfaces are left out.", "known_error": "It usually reads low, and it failed its check on films. For about 55 bulk oxide glasses at room temperature, it gave a median 0.8 of the measured value, and 0.65 to 1.1 for eight in ten. About a quarter of those were measured as diffusivities, which we multiplied by our own heat capacities. For 19 oxide and nitride films the median was 0.8 too, but that range was 0.5 to 1.6, and it predicted the changes between one laboratory's films no better than assuming none. In–Zn and In–Ga–Zn oxides read 0.45 to 0.75, and no oxide of Hf or Zr could be checked. Other temperatures are nearly unchecked, and the cold values can be much lower still, as Si₃N₄'s was at 100 K.", "at_300_k_w_per_m_k": 0.776, "along_x_y_and_z_at_300_k_w_per_m_k": [0.796, 0.76, 0.772], "by_temperature_w_per_m_k": {"100 K": 0.383, "150 K": 0.529, "200 K": 0.637, "250 K": 0.717, "300 K": 0.776, "400 K": 0.854, "500 K": 0.899, "600 K": 0.927}}, "dielectric_response": {"method": "Perturbation theory in r²SCAN+rVV10 by our DFT code, on a shifted 2×2×2 mesh, with the ions' part from the harmonic modes at Γ. One soft mode can dominate that part in a cell.", "known_error": "These weren't themselves checked against measurements. In 356 oxide cells both constants were a median 2% above those of a method in VASP, whose static constant erred by about 25% against measured oxides. That one was 1.6 to 1.8 times too high for five of nine films with much La or Zr, and only 0.4 to 0.6 of the four highest measured constants, those of Nb₂O₅, SrTa₂O₆, LaLuO₃ and a bismuth borate.", "electronic_dielectric_constant": 4.07, "static_dielectric_constant": 14.7, "mean_born_charges_e": {"Ge": 3.86, "Hf": 5.09, "La": 4.2, "O": -2.27, "Ti": 4.59}}, "run_times": ["r²SCAN+rVV10 relaxation, perturbation theory with a field and Allen–Feldman sums in our DFT code (98 atoms): 797 s on 16 vCPUs (AMD EPYC)."]}